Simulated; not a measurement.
{"formula": "La6AgAu", "space_group": "I4/mmm", "property": "magnetic ground state among collinear orders", "method": {"name": "r²SCAN", "program": "dft", "known_error": "On metals with no moment on V to Ni or in an f shell in our tests, it told rightly whether a magnet has a net moment or is an antiferromagnet in 4 of 7, gave moments to 7 of 18 that have no magnetic order, and made weak magnets' moments several times too large. Its competing phases and elements may have used any of our builds. Put on one zero, their energies agreed within 0.13 meV per atom in nine of ten, but about one magnetic run in fifty ended in another state."}, "notes": ["The moments are spins alone, and a site's is that within a sphere whose radius is about 0.4 of its atom's shortest bond.", "A label such as La2 counts that element's sites, in the structure's order.", "The values with spin–orbit coupling rest on a further run, with no atom moved and the spins started along c. All the others leave it out.", "r²SCAN can give a metal moments that are too large, or that the real one lacks, and can choose the wrong order."], "caution": "Some of these results are doubtful; see the notes after them.", "values": {"magnetic_order": "antiferromagnetic", "kind_of_order_is_decided_in_this_method": true, "net_moment_μB_per_formula_unit": 0.0, "site_moments_μB": {"La2": [0.29, -0.29]}, "with_spin_orbit": {"sizes_of_spin_moments_μB": {"La": {"from": 0.01, "to": 0.3}}}, "without_it_on_the_same_k_points": {"sizes_of_spin_moments_μB": {"La": {"from": 0.01, "to": 0.31}}}, "list_of_orders": [{"order": "the ground state's order (spins opposed in none of the La2–La2 pairs at 3.65 Å and all at 5.10 Å)", "energy_meV_per_magnetic_atom": -69}, {"order": "spins opposed in none of the La2–La2 pairs at 3.65 Å and half of the La1–La2 pairs at 3.69 Å", "energy_meV_per_magnetic_atom": -3.5}, {"order": "parallel spins (0.2 μB on only 1/3 of the La)", "energy_meV_per_magnetic_atom": 0}, {"order": "spins opposed in all of the La2–La2 pairs at 3.65 Å, none of the La1–La2 pairs at 3.69 Å and none of the La2–La2 pairs at 5.10 Å (0.2 μB on only 1/3 of the La)", "energy_meV_per_magnetic_atom": 1.9}]}, "structure": {"cell": {"a": 5.4, "c": 18.031}, "sites": [["La", "4e", 0, 0, 0.2492], ["La", "8g", 0, 0.5, 0.1029], ["Ag", "2a", 0, 0, 0], ["Au", "2b", 0, 0, 0.5]], "relaxed_in": "r²SCAN", "starting_structure": "a calculated one from the Alexandria database"}, "ground_state": {"method": "r²SCAN", "program": "dft", "energy_above_hull_meV_per_atom": 7}, "notes_on_the_results": {"notes": ["By their coarse meshes of k-points, the list's energies can be several meV off.", "Spins are parallel out to 3.82 Å, and opposed in all of the La2–La2 pairs at 5.30 Å and in none at 5.33 Å. The spins form (001) layers 3.7 to 5.3 Å apart, two up and two down.", "This is the lowest state found from nine collinear starts. The list's distances and energies, per magnetic atom, are from rougher runs with fewer k-points, on the structure relaxed from parallel spins. With the two compared states relaxed and with the full k-points, this state lies 73 meV per magnetic atom below parallel spins. The list leaves out the state without moments, which lies at +10.0. The atoms that count as magnetic here are 2/3 of the La."]}}